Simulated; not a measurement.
{"formula": "YbAl2", "space_group": "Fd-3m", "property": "orbital make-up of the electronic states", "method": {"name": "r²SCAN, with Löwdin's projections of the states", "program": "our DFT code", "known_error": "In our tests on 61 crystals, our DFT code and VASP agreed within 0.05 eV on a centre and 1 point on a share nine times in ten, but another choice of orbitals often changes a share by 10 to 60% of itself, and typically moves a centre by 0.1 eV, or by 0.3 for an early metal's d and 0.7 for a metal's p."}, "notes": ["Our DFT code projects the states on free atoms' orbitals, made orthogonal by Löwdin's method, and our own script averages over energy, so counts and shares are approximate.", "A shell's centre is the mean energy of the middle 80% of its filled states, over all its element's atoms, and its marks are the means around their 10% and 90% points. Its count includes its share of the bonds, so a formally empty shell has one too.", "Energies are from the Fermi level, and states are counted down to −12 eV, or −17 for Yb 5d and Al 3p. A shell may have gaps between its marks, so its centre is a mean and needn't be a level. Weight in a distant band can pull a mark far out, and the centre too.", "Densities of states are of both spins, and are converged to about 5%, except beside narrow peaks and in dips. Those at the Fermi level are averaged over about 0.1 eV, so beside a steep edge they take in its tail.", "The rest of the states lies in shells that aren't named, such as most elements' outer s, or in no orbital, as between the atoms. Most metals' empty p shells aren't projected on, so their neighbours' counts and shares take in part of that weight.", "The d shell of Yb is wide enough to take in part of the neighbours' states, so its weight in the filled states and at the Fermi level can be too high.", "These states are calculated without spin–orbit coupling, which would split Yb 4f.", "The remaining notes are on the crystal's structure and ground state.", "r²SCAN binds trivalent Yb too weakly, by about 0.6 eV for each Yb atom beyond its usual error, and divalent YbCl₂ by 0.4, in our tests against measurement. It also puts Yb's filled 4f levels too high, which narrows the gap of a compound of divalent Yb or closes it."], "caution": "The crystal's structure or ground state is in some doubt; see the notes after the results.", "values": {"filled_shells": {"Yb 5d": {"electrons_per_atom": 2.0, "centre_eV": -2.69, "lower_mark_eV": -7.2, "upper_mark_eV": -0.4}, "Yb 4f": {"electrons_per_atom": 13.7, "centre_eV": -0.36, "lower_mark_eV": -0.5, "upper_mark_eV": -0.3}, "Al 3p": {"electrons_per_atom": 2.1, "centre_eV": -3.09, "lower_mark_eV": -7.1, "upper_mark_eV": -0.6}}, "states_at_the_fermi_level_per_eV_per_atom": 0.82, "mean_states_per_eV_per_atom_in_ranges_from_the_fermi_level": {"−1.5 to 0 eV": 3.46, "−0.3 to 0 eV": null, "0 to 0.3 eV": 0.54, "0 to 1.5 eV": 0.42}, "shares_at_the_fermi_level_percent": {"Yb 4f": 47, "Al 3p": 23, "Yb 5d": 23, "the rest": 7}, "states_at_the_fermi_level_per_eV_per_atom_of_its_element": {"Yb 5d": 0.56, "Yb 4f": 1.15, "Al 3p": 0.28}}, "structure": {"origin_choice": 2, "cell": {"a": 7.826}, "sites": [["Yb", "8a", 0.125, 0.125, 0.125], ["Al", "16d", 0.5, 0.5, 0.5]], "relaxed_in": "r²SCAN", "starting_structure": "a calculated one from the Materials Project"}, "ground_state": {"method": "r²SCAN", "program": "our DFT code", "energy_above_hull_meV_per_atom": 0, "magnetic_order": "none"}, "notes_on_the_results": {"notes": ["No value is given for the mean density of states from −0.3 to 0 eV, since the k-mesh may be too coarse for it.", "Within 1.5 eV of the Fermi level the density of states, per eV and atom and averaged over about 0.1 eV, is highest (17.13) at −0.35 eV. It stays above half of that from −0.47 to −0.23 eV. Within 1.5 eV of the Fermi level it is lowest (0.19) at +1.10 eV.", "The remaining notes are on the crystal's structure and ground state.", "Learned potentials relaxed some other structures of this formula and put them higher, and DFT didn't calculate them, so one may still be lower."]}, "run_times": {"this_property": ["Our DFT code, r²SCAN single point with density of states (6 atoms, 8×8×8 k-mesh, 15×15×15 k-mesh for the density of states): 14 s on 4 vCPUs (AMD EPYC)."]}}